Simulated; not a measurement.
{"formula": "Y4GaAsSe2", "space_group": "P2/m", "property": "optical response and colour of a metal", "method": {"name": "r²SCAN", "program": "dft", "known_error": "In our tests on 21 metals, its reflectance near 633 nm missed the measured one by 4 percentage points in the median, but by 19 to 28 in copper, TiN and AuAl₂, and in an earlier test by 38 in VN."}, "notes": ["The spectrum is that of independent particles, without local fields or spin–orbit coupling. The free electrons' damping isn't calculated, but taken as 0.1 eV. The transitions between bands are smeared by 0.1 eV, and their lifetimes, which would smooth peaks and dips, are left out.", "A reflectance is a flat surface's at normal incidence, and the colour is that of its mirror reflection in daylight. They and ε are means over polarisations. The film is free-standing and has that mean ε, and the sunlight is AM1.5G. The sphere is far smaller than the wavelength, and a value for a range is a mean over photon energy.", "The lowest plasmon is taken as the first energy at which ε₁ rises through zero with an ε₂ under 2, or under 5 if that zero is sharp. The strongest peak of energy loss can lie far higher. Over 8 eV ε₁ often grazes zero, so the plasmon can be many eV wide, and another zero could have counted. Its energy hasn't been tested against measurement."], "values": {"unscreened_plasma_energy_of_free_electrons_eV": 2.38, "least_unscreened_plasma_energy_over_polarisations_eV": 2.2, "polarisation_of_plasmon_and_onset": "in the direction in which the crystal conducts best", "lowest_plasmon_eV": 15.85, "interband_onset_eV": null, "reflectance_percent": {"450 nm": 31, "550 nm": 31, "633 nm": 34, "650 nm": 34}, "permittivity_at_633_nm": {"ε1": 3.6, "ε2": 8.4}, "interband_ε2": {"0.5 eV": 22, "0.75 eV": 26, "1 eV": 19, "1.25 eV": 14, "1.5 eV": 11, "2 eV": 8.2, "3 eV": 7.7, "5 eV": 7.2}, "colour_CIELAB": {"L*": 63, "a*": 3, "b*": 1, "C*": 3}, "sunlight_absorbed_by_an_opaque_piece_percent": 60, "daylight_through_a_10_nm_film_percent": 48, "width_of_hyperbolic_range_eV": 0.0, "absorption_of_a_small_sphere_in_water_um2_per_um3": {"400 to 700 nm": 17, "700 to 1350 nm": 9.7}, "mean_interband_ε2_from_800_to_2500_nm": 19}, "structure": {"cell": {"a": 7.19, "b": 4.043, "c": 7.213, "beta": 108.79}, "sites": [["Y", "2m", 0.251, 0, 0.7644], ["Y", "2n", 0.2476, 0.5, 0.242], ["Ga", "1a", 0, 0, 0], ["As", "1e", 0.5, 0.5, 0], ["Se", "1f", 0, 0.5, 0.5], ["Se", "1g", 0.5, 0, 0.5]], "relaxed_in": "r²SCAN", "starting_structure": "a calculated one from the Alexandria database"}, "ground_state": {"method": "r²SCAN", "program": "dft", "energy_above_hull_meV_per_atom": 33, "magnetic_order": "none"}, "notes_on_the_results": {"notes": ["The free electrons' plasma energy is 2.38 eV (2.5 at 20° from a, 2.4 along b and 2.2 at 39° from c). The plasmon is given for light polarised in the direction in which the crystal conducts best. That polarisation's ε₁ first rises through zero at 0.47 eV, but with an ε₂ of 26 that is too damped to count as a plasmon. The lowest zero that is sharp, or has little loss, is the plasmon at 15.85 eV.", "Up to 8 eV, the mean ε₂ of the transitions between bands has a local peak of 28 at 0.7 eV. For light polarised in the direction in which the crystal conducts best, the ε₂ of the transitions between bands is already over 1 at 0.3 eV, the lowest energy that is looked at, so no onset is given. A clear window, in which it stays under 1 just above the plasmon, is looked for only where the plasmon lies under 5 eV.", "At 633 nm, depending on the polarisation, the reflectance runs from 31 to 36%, a contrast of 5 points.", "The absorption of a small sphere of it in water has no strong, clear peak between 0.5 and 5 eV, but rises to 44 μm² per μm³ by 5 eV. The sphere's plasmon needs ε₁ near −3.5 and a small ε₂.", "From 0.74 eV to 1.58 eV, ε₁ is negative for one polarisation and positive for another, and that is the widest of several such stretches. But to count as hyperbolic it has to be larger in size than ε₂ in both, and no such range is 0.05 eV wide. Within that stretch it comes nearest at 1.20 eV, where ε is −4.8 + 15i along b and 4.5 + 14i nearly perpendicular to the ab plane."]}, "run_times": {"this_property": ["r²SCAN single point with independent-particle optics (8 atoms, 288 k-points, 72-point k-mesh for the optics, 129 bands, k·p interpolation between the k-points): 68 s on 4 vCPUs (AMD EPYC)."]}}